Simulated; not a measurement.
{"formula": "YMg2Ag2", "space_group": "P-3m1", "property": "relaxed structure and formation energy", "method": {"name": "r²SCAN", "program": "dft", "known_error": "On alloys and other crystals with few anions or none in our tests, it missed measured formation enthalpies by 0.05 eV per atom and volumes by 1.5% on average. Its competing phases and elements may have used any of our builds. Put on one zero, their energies agreed within 0.13 meV per atom in nine of ten, but about one magnetic run in fifty ended in another state."}, "notes": ["A learned potential took the relaxation's first steps, and DFT finished it. No distortion of lower symmetry was looked for, except any that an order of spins or orbitals brings, so the crystal may be unstable against one.", "The hull is built from a list of measured and predicted phases of these elements, in the same method. Most of those were relaxed by a learned potential and then loosely by DFT, which in a few left the potential's cell as it was.", "In our tests the cohesive energies of 22 transition metals missed by 0.4 eV per atom on average, and a compound carries its elements' errors in proportion.", "The states at the Fermi level are averaged over about 0.1 eV.", "The formation energy is relative to hcp Y (ferromagnetic in r²SCAN, unlike the real metal; the moments lower that metal by about 40 meV per Y atom), hcp Mg and fcc Ag.", "Our list of phases has no other structure of this formula, so none was compared."], "values": {"formation_energy_eV_per_atom": -0.162, "energy_above_hull_meV_per_atom": 93, "cohesive_energy_eV_per_atom": 2.82, "band_gap_eV": 0.0, "states_at_fermi_level_per_eV_per_atom": 0.54, "unenhanced_sommerfeld_coefficient_mJ_per_K2_per_mol_of_atoms": 1.27, "density_g_per_cm3": 5.06, "volume_Å3_per_atom": 23.17, "magnetic_order": "none", "dimensions_of_bonding": 3, "is_polar": false, "nearest_neighbours_Å": {"Mg–Ag": 2.7, "Y–Ag": 2.95}, "neighbours": {"Y": "6 Ag at 2.95 Å and 6 Mg at 3.49 Å", "Mg": "5 Ag (1 at 2.70, 1 at 2.78 and 3 at 3.11 Å), 3 Mg at 3.21 Å and 3 Y at 3.49 Å", "Ag": "5 Mg (1 at 2.70, 1 at 2.78 and 3 at 3.11 Å), 3 Y at 2.95 Å and 3 Ag at 3.24 Å"}, "lowest_mixture_of_other_formulas": [{"formula": "YMgAg", "space_group": "P-62m", "share_of_atoms": 0.6, "formation_energy_eV_per_atom": -0.284, "structure_is_from": "the Materials Project"}, {"formula": "MgAg", "space_group": "Pm-3m", "share_of_atoms": 0.4, "formation_energy_eV_per_atom": -0.211, "structure_is_from": "the Materials Project"}], "energy_above_that_mixture_meV_per_atom": 93}, "structure": {"cell": {"a": 4.94, "c": 5.481}, "sites": [["Y", "1a", 0, 0, 0], ["Mg", "2d", "1/3", "2/3", 0.3664], ["Ag", "2d", "1/3", "2/3", 0.859]], "relaxed_in": "r²SCAN", "before_relaxation": {"source": "a calculated one from the Alexandria database", "space_group": "P-3m1", "cell": {"a": 4.973, "c": 5.513}, "sites": [["Y", "1a", 0, 0, 0], ["Mg", "2d", "1/3", "2/3", 0.3637], ["Ag", "2d", "1/3", "2/3", 0.8558]]}}, "notes_on_the_results": {"notes": ["No lower state came from starting with parallel or opposed spins."]}, "run_times": {"relaxation_and_ground_state": ["The learned potential PET-MAD, first guess at the structure, which DFT may not use (5 atoms): 11 s on 4 vCPUs (AMD EPYC).", "r²SCAN single point, 8 runs: from 6 s (5 atoms, 336 k-points, light settings) to 15 s (10 atoms, 192 k-points, spin-polarised, light settings) on 4 vCPUs (Intel Xeon), summing to 73 s.", "r²SCAN single point, 2 runs (10 atoms, spin-polarised, light settings): 16 s (168 k-points) and 20 s (192 k-points) on 16 vCPUs (Intel Xeon).", "r²SCAN relaxation (5 atoms, 448 k-points, 5 steps): 12 s on 4 vCPUs (Intel Xeon).", "r²SCAN relaxation (5 atoms, 900 k-points, 4 steps): 13 s on 16 vCPUs (Intel Xeon).", "r²SCAN single point with band energies (5 atoms, 448 k-points, bands at 243 k-points): 9 s on 4 vCPUs (Intel Xeon).", "Together these used 20 vCPU-minutes."]}}